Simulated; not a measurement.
{"formula": "C26H24Cl6Ga2P2", "space_group": "P-1", "property": "Bader charges", "method": {"name": "r²SCAN+rVV10, with Bader's analysis of the density", "program": "our DFT code", "known_error": "In our tests on over 100 crystals, our DFT code's and VASP's mean charges of an element differed by 0.01 e in the median, and by about 0.3 e at most, in perchlorates, where our DFT code's match a calculation with all the electrons."}, "notes": ["Sites are numbered by element in the order of the structure's list, and are given only where an element's atoms differ by 0.05 e or more.", "A Bader charge is not an oxidation state: in a salt it's usually smaller, and in an alloy it also counts how the atoms share the space.", "Our own script averages the atoms' charges, and gives any maximum of the density on a bond between two like atoms of a non-metal or metalloid to those atoms.", "The remaining notes are on the crystal's structure and ground state.", "In a crystal of molecules, the gap in r²SCAN+rVV10 was typically 35 to 45% narrower than by G₀W₀ in our tests."], "values": {"mean_charges_e": {"Ga": 1.48, "C": -0.18, "P": 1.81, "H": 0.08, "Cl": -0.62}, "charges_of_unlike_sites_e": {"C1": -0.01, "C2": -0.03, "C3": -0.03, "C4": -0.02, "C5": -0.02, "C6": -0.02, "C7": -0.73, "C8": -0.04, "C9": -0.02, "C10": -0.04, "C11": -0.04, "C12": -0.62, "C13": -0.72}, "mean_basin_volumes_Å3": {"Ga": 11.4, "C": 11.8, "P": 11.1, "H": 6.6, "Cl": 34.9}}, "structure": {"cell": {"a": 8.06, "b": 9.385, "c": 11.635, "alpha": 66.89, "beta": 77.57, "gamma": 65.87}, "sites": [["Ga", "2i", 0.1767, 0.2888, 0.2765], ["C", "2i", 0.0991, 0.1309, 0.8083], ["C", "2i", 0.1452, 0.0854, 0.9295], ["C", "2i", 0.2076, 0.0388, 0.7328], ["C", "2i", 0.2991, 0.9474, 0.9761], ["C", "2i", 0.3378, 0.4033, 0.8111], ["C", "2i", 0.351, 0.5544, 0.7913], ["C", "2i", 0.3642, 0.9017, 0.7786], ["C", "2i", 0.4012, 0.4971, 0.3656], ["C", "2i", 0.4163, 0.6472, 0.3454], ["C", "2i", 0.4097, 0.8558, 0.9011], ["C", "2i", 0.4536, 0.3029, 0.7431], ["C", "2i", 0.4768, 0.9225, 0.5174], ["C", "2i", 0.4816, 0.604, 0.7027], ["P", "2i", 0.4821, 0.21, 0.3199], ["H", "2i", -0.0212, 0.2382, 0.7722], ["H", "2i", 0.0608, 0.1572, 0.9883], ["H", "2i", 0.1686, 0.0754, 0.639], ["H", "2i", 0.236, 0.3651, 0.8797], ["H", "2i", 0.261, 0.6322, 0.8447], ["H", "2i", 0.2973, 0.4605, 0.4333], ["H", "2i", 0.3244, 0.7257, 0.3978], ["H", "2i", 0.3334, 0.9119, 0.0709], ["H", "2i", 0.3349, 0.9536, 0.502], ["H", "2i", 0.4437, 0.1842, 0.7604], ["H", "2i", 0.4381, 0.1547, 0.5389], ["H", "2i", 0.4694, 0.2507, 0.0625], ["Cl", "2i", 0.0034, 0.3479, 0.4355], ["Cl", "2i", 0.146, 0.5016, 0.1044], ["Cl", "2i", 0.1415, 0.085, 0.2521]], "relaxed_in": "r²SCAN+rVV10", "starting_structure": "a measured one from the Crystallography Open Database"}, "ground_state": {"method": "r²SCAN+rVV10", "program": "our DFT code", "energy_above_hull_meV_per_atom": 112, "magnetic_order": "none"}, "notes_on_the_results": {"notes": ["The basins leave out 3% of the cell, where the density is under 0.001 electrons per bohr³."]}, "run_times": {"this_property": ["Our DFT code, r²SCAN+rVV10 single point with Bader charges (60 atoms, 60 k-points): 33 s on 16 vCPUs (AMD EPYC)."]}}